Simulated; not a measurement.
{"series": "Exchange of X in TiX4 with NH3, in the gas", "what_changes": "the ligand X", "about": "These values are gathered from the members' own records, and the series may have further members that aren't given here. A pair of members is compared in the methods that have both. The methods disagree on it if two put it in opposite orders, each by more than any stated margin, and it's otherwise too close to tell if one is within that margin. Signs are counted likewise. A percentage is null where the mean size is within the margin. Agreement between methods doesn't show that they're right.", "quantities": [{"quantity": "the reaction's enthalpy at 298 K, in kJ/mol", "methods_and_checks": ["Single points, in Gaussian bases, on PBE0-D3(BJ) structures, with shared vibrational and spin–orbit terms. CCSD(T) is in a triple-zeta basis, with MP2's correction to quadruple zeta. A member may never have been made. The check that follows covers only the members that are marked as within it. On 30 measured exchange enthalpies (nearly all the mean, per ligand, of replacing all of a centre's halides, methyls or hydrides with HF or water), ωB97M-V is off by a mean of 5 kJ/mol (11%), and passes the marks that were set beforehand."], "members": [{"member": "TiH4 (X = H)", "ωB97M-V": -126.6, "PBE0-D3(BJ)": -130.0, "r²SCAN-D4": -142.6, "ωB97M(2)": -139.0, "CCSD(T)": -139.4}, {"member": "TiMe4 (X = Me)", "ωB97M-V": -109.9, "PBE0-D3(BJ)": -108.2, "r²SCAN-D4": -112.3, "ωB97M(2)": -115.6, "CCSD(T)": -115.7}, {"member": "TiEt4 (X = Et)", "ωB97M-V": -115.0, "PBE0-D3(BJ)": -112.4, "r²SCAN-D4": -116.3, "ωB97M(2)": -119.1, "CCSD(T)": -117.9}, {"member": "TiF4 (X = F)", "ωB97M-V": 92.6, "PBE0-D3(BJ)": 89.8, "r²SCAN-D4": 99.8, "ωB97M(2)": 95.0, "CCSD(T)": 84.9}, {"member": "TiCl4 (X = Cl)", "ωB97M-V": 55.8, "PBE0-D3(BJ)": 61.8, "r²SCAN-D4": 66.1, "ωB97M(2)": 63.1, "CCSD(T)": 57.1}, {"member": "TiBr4 (X = Br)", "ωB97M-V": 54.9, "PBE0-D3(BJ)": 65.2, "r²SCAN-D4": 68.1, "ωB97M(2)": 73.6, "CCSD(T)": 62.4}, {"member": "TiI4 (X = I)", "ωB97M-V": 43.1, "PBE0-D3(BJ)": 59.3, "r²SCAN-D4": 59.3, "ωB97M(2)": 76.0, "CCSD(T)": 58.4}, {"member": "Ti(NMe2)4 (X = NMe2, dimethylamido)", "ωB97M-V": 10.5, "PBE0-D3(BJ)": 13.7, "r²SCAN-D4": 13.7, "ωB97M(2)": 14.4, "CCSD(T)": 16.3}, {"member": "Ti(NEtMe)4 (X = NEtMe, ethylmethylamido)", "ωB97M-V": 7.7, "PBE0-D3(BJ)": 10.9, "r²SCAN-D4": 9.3, "ωB97M(2)": 11.4}, {"member": "Ti(NEt2)4 (X = NEt2, diethylamido)", "ωB97M-V": -1.0, "PBE0-D3(BJ)": 0.1, "r²SCAN-D4": -2.9, "ωB97M(2)": 1.2}, {"member": "Ti(OMe)4 (X = OMe, methoxo)", "ωB97M-V": 64.4, "PBE0-D3(BJ)": 65.1, "r²SCAN-D4": 70.5, "ωB97M(2)": 68.1, "CCSD(T)": 65.8}, {"member": "Ti(OEt)4 (X = OEt, ethoxo)", "ωB97M-V": 67.5, "PBE0-D3(BJ)": 68.6, "r²SCAN-D4": 73.3, "ωB97M(2)": 71.3, "CCSD(T)": 70.6}, {"member": "Ti(OiPr)4 (X = OiPr, isopropoxo)", "ωB97M-V": 73.3, "PBE0-D3(BJ)": 74.3, "r²SCAN-D4": 76.8, "ωB97M(2)": 77.1}, {"member": "Ti(OtBu)4 (X = OtBu, tert-butoxo)", "ωB97M-V": 74.5, "PBE0-D3(BJ)": 74.5, "r²SCAN-D4": 77.1, "ωB97M(2)": 79.2}], "agreement": {"margin": 4.0, "all methods": {"on_each_member's_sign": {"agree": 13, "disagree": 0, "too_close_to_tell": 1}, "on_each_pair's_order": {"agree": 74, "disagree": 4, "too_close_to_tell": 13}}, "PBE0-D3(BJ) against ωB97M-V": {"on_each_member's_sign": {"agree": 13, "disagree": 0, "too_close_to_tell": 1}, "on_each_pair's_order": {"agree": 83, "disagree": 0, "too_close_to_tell": 8}, "mean_difference": 2.92, "mean_absolute_difference_as_percent_of_the_mean_size": 5.9, "mean_absolute_difference_in_changes_between_members_as_percent_of_their_mean_size": 6.5}, "r²SCAN-D4 against ωB97M-V": {"on_each_member's_sign": {"agree": 13, "disagree": 0, "too_close_to_tell": 1}, "on_each_pair's_order": {"agree": 83, "disagree": 0, "too_close_to_tell": 8}, "mean_difference": 3.44, "mean_absolute_difference_as_percent_of_the_mean_size": 10.2, "mean_absolute_difference_in_changes_between_members_as_percent_of_their_mean_size": 10.6}, "ωB97M(2) against ωB97M-V": {"on_each_member's_sign": {"agree": 13, "disagree": 0, "too_close_to_tell": 1}, "on_each_pair's_order": {"agree": 77, "disagree": 4, "too_close_to_tell": 10}, "mean_difference": 4.64, "mean_absolute_difference_as_percent_of_the_mean_size": 12.2, "mean_absolute_difference_in_changes_between_members_as_percent_of_their_mean_size": 13.1}, "CCSD(T) against ωB97M-V": {"on_each_member's_sign": {"agree": 10, "disagree": 0}, "on_each_pair's_order": {"agree": 39, "disagree": 0, "too_close_to_tell": 6}, "mean_difference": 0.52, "mean_absolute_difference_as_percent_of_the_mean_size": 8.6, "mean_absolute_difference_in_changes_between_members_as_percent_of_their_mean_size": 10.2}}}, {"quantity": "the saddle point's enthalpy over the separate reactants at 298 K, in kJ/mol", "methods_and_checks": ["Single points, in Gaussian bases, on PBE0-D3(BJ) structures, with shared vibrational and spin–orbit terms. CCSD(T) is in a triple-zeta basis, with MP2's correction to quadruple zeta. A member may never have been made. The check that follows covers only the members that are marked as within it. A check on 9 measured activation energies (of β-hydride elimination from alkyls of B, Al and Ga, and of the decay of SiH4, Si2H6 and GeH4) missed its marks, as only 5 gave a saddle in PBE0. With ωB97M-V added for such saddles, 9 of the same cases give one, and ωB97M-V is off by a mean of 10 kJ/mol (6.3%), and most on Si2H6, whose saddle lies under its products. Its changes between like molecules are 83% off, and too few are clear for a verdict. Any complex of the two reactants isn't calculated here. Where a Lewis acid meets a base such as NH3 or H2O, the barrier from their complex can be higher by 100 kJ/mol or more."], "members": [{"member": "TiH4 (X = H)", "note": "The saddle lies below the separate reactants, which first bind to each other.", "ωB97M-V": -24.5, "PBE0-D3(BJ)": -45.4, "r²SCAN-D4": -51.8, "ωB97M(2)": -37.0, "CCSD(T)": -40.6}, {"member": "TiMe4 (X = Me)", "ωB97M-V": 57.2, "PBE0-D3(BJ)": 45.0, "r²SCAN-D4": 43.2, "ωB97M(2)": 52.4, "CCSD(T)": 48.3}, {"member": "TiEt4 (X = Et)", "ωB97M-V": 47.8, "PBE0-D3(BJ)": 37.0, "r²SCAN-D4": 34.4, "ωB97M(2)": 42.4, "CCSD(T)": 39.4}, {"member": "TiF4 (X = F)", "note": "In enthalpy the saddle lies below the separate products, so parting those takes more than this barrier.", "ωB97M-V": 75.6, "PBE0-D3(BJ)": 70.6, "r²SCAN-D4": 71.0, "ωB97M(2)": 78.7, "CCSD(T)": 70.5}, {"member": "TiCl4 (X = Cl)", "ωB97M-V": 80.0, "PBE0-D3(BJ)": 69.1, "r²SCAN-D4": 68.3, "ωB97M(2)": 87.2, "CCSD(T)": 82.2}, {"member": "TiBr4 (X = Br)", "ωB97M-V": 80.0, "PBE0-D3(BJ)": 67.2, "r²SCAN-D4": 65.1, "ωB97M(2)": 91.8, "CCSD(T)": 82.3}, {"member": "TiI4 (X = I)", "ωB97M-V": 65.1, "PBE0-D3(BJ)": 53.9, "r²SCAN-D4": 49.8, "ωB97M(2)": 84.5, "CCSD(T)": 67.6}, {"member": "Ti(NMe2)4 (X = NMe2, dimethylamido)", "ωB97M-V": 55.0, "PBE0-D3(BJ)": 46.2, "r²SCAN-D4": 44.5, "ωB97M(2)": 50.8, "CCSD(T)": 48.2}, {"member": "Ti(NEtMe)4 (X = NEtMe, ethylmethylamido)", "ωB97M-V": 52.7, "PBE0-D3(BJ)": 45.6, "r²SCAN-D4": 42.6, "ωB97M(2)": 48.7}, {"member": "Ti(NEt2)4 (X = NEt2, diethylamido)", "ωB97M-V": 61.9, "PBE0-D3(BJ)": 56.8, "r²SCAN-D4": 52.4, "ωB97M(2)": 59.3}, {"member": "Ti(OMe)4 (X = OMe, methoxo)", "note": "In enthalpy the saddle lies below the separate products, so parting those takes more than this barrier.", "ωB97M-V": 51.1, "PBE0-D3(BJ)": 45.8, "r²SCAN-D4": 41.7, "ωB97M(2)": 51.0, "CCSD(T)": 46.5}, {"member": "Ti(OEt)4 (X = OEt, ethoxo)", "note": "In enthalpy the saddle lies below the separate products, so parting those takes more than this barrier.", "ωB97M-V": 52.7, "PBE0-D3(BJ)": 48.6, "r²SCAN-D4": 44.3, "ωB97M(2)": 52.7, "CCSD(T)": 50.0}, {"member": "Ti(OiPr)4 (X = OiPr, isopropoxo)", "note": "In enthalpy the saddle lies below the separate products, so parting those takes more than this barrier.", "ωB97M-V": 55.7, "PBE0-D3(BJ)": 52.1, "r²SCAN-D4": 47.2, "ωB97M(2)": 55.9}, {"member": "Ti(OtBu)4 (X = OtBu, tert-butoxo)", "note": "In enthalpy the saddle lies below the separate products, so parting those takes more than this barrier.", "ωB97M-V": 64.3, "PBE0-D3(BJ)": 60.6, "r²SCAN-D4": 57.1, "ωB97M(2)": 67.0}], "agreement": {"margin": 4.0, "all methods": {"on_each_member's_sign": {"agree": 14, "disagree": 0}, "on_each_pair's_order": {"agree": 66, "disagree": 3, "too_close_to_tell": 22}}, "PBE0-D3(BJ) against ωB97M-V": {"on_each_member's_sign": {"agree": 14, "disagree": 0}, "on_each_pair's_order": {"agree": 69, "disagree": 0, "too_close_to_tell": 22}, "mean_difference": -8.68, "mean_absolute_difference_as_percent_of_the_mean_size": 14.8, "mean_absolute_difference_in_changes_between_members_as_percent_of_their_mean_size": 23.3}, "r²SCAN-D4 against ωB97M-V": {"on_each_member's_sign": {"agree": 14, "disagree": 0}, "on_each_pair's_order": {"agree": 69, "disagree": 1, "too_close_to_tell": 21}, "mean_difference": -11.8, "mean_absolute_difference_as_percent_of_the_mean_size": 20.0, "mean_absolute_difference_in_changes_between_members_as_percent_of_their_mean_size": 24.2}, "ωB97M(2) against ωB97M-V": {"on_each_member's_sign": {"agree": 14, "disagree": 0}, "on_each_pair's_order": {"agree": 69, "disagree": 1, "too_close_to_tell": 21}, "mean_difference": 0.771, "mean_absolute_difference_as_percent_of_the_mean_size": 9.5, "mean_absolute_difference_in_changes_between_members_as_percent_of_their_mean_size": 38.3}, "CCSD(T) against ωB97M-V": {"on_each_member's_sign": {"agree": 10, "disagree": 0}, "on_each_pair's_order": {"agree": 36, "disagree": 0, "too_close_to_tell": 9}, "mean_difference": -4.56, "mean_absolute_difference_as_percent_of_the_mean_size": 10.1, "mean_absolute_difference_in_changes_between_members_as_percent_of_their_mean_size": 23.5}}}]}